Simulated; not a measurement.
{"formula": "ZrSnTe", "space_group": "P4/nmm", "property": "phonon-limited electrical resistivity", "method": {"name": "Harmonic phonons and their coupling to the electrons by linear response in PBEsol, with spin–orbit coupling, and then the Boltzmann equation, whose result our own script scales to the converged plasma energy", "program": "dft", "known_error": "In our tests on 16 heavy metals it gave 0.6 to 1.3 times the measured resistivities, and typically 0.85 times."}, "notes": ["The mesh of phonons stands for a supercell 11 Å wide. The electrons' smearing of 0.4 eV, with which the phonons were calculated, can hide a weak charge-density wave. For the sums over the Fermi surface, the phonons and their coupling were interpolated onto a much denser mesh.", "The resistivity that is given without an axis is the inverse of the conductivity's mean over directions, the mean free path is a mean too, and the plasma energy a root mean square.", "In our tests on 19 superconductors, which were without spin–orbit coupling, λ in PBEsol missed the value inferred from experiment by a factor of 1.4 on average.", "It's in PBEsol since we don't run r²SCAN's linear response with spin–orbit coupling."], "caution": "Some of these results are doubtful; see the notes after them.", "values": {"resistivity_300K_microohm_cm": 36, "resistivity_by_axis_300K_microohm_cm": {"a": 26, "c": 170}, "resistivity_rise_300K_percent_per_K": 0.36, "resistivity_77K_microohm_cm": 5.8, "resistivity_of_8nm_wire_along_best_of_three_axes_300K_microohm_cm": 68, "current_weighted_mean_free_path_300K_nm": 13, "drude_lifetime_300K_fs": 31, "electronic_thermal_conductivity_by_wiedemann_franz_300K_W_per_m_K": 20, "plasma_energy_eV": 2.1, "plasma_energy_by_axis_eV": {"a": 2.5, "c": 0.86}, "root_mean_square_fermi_speed_1e6_m_per_s": 0.43, "states_of_both_spins_at_fermi_level_per_eV_per_atom": 0.22, "electron_phonon_coupling_lambda": 0.14, "transport_electron_phonon_coupling": 0.16, "phonon_energy_below_which_half_of_the_transport_coupling_lies_meV": 16, "phonon_energy_below_which_half_of_the_resistivity_at_77K_lies_meV": 14}, "structure": {"origin_choice": 2, "cell": {"a": 4.095, "c": 8.785}, "sites": [["Zr", "2c", 0.25, 0.25, 0.2635], ["Sn", "2a", 0.75, 0.25, 0], ["Te", "2c", 0.25, 0.25, 0.6198]], "relaxed_in": "r²SCAN", "starting_structure": "a calculated one from the Materials Project"}, "ground_state": {"method": "r²SCAN", "program": "dft", "energy_above_hull_meV_per_atom": 0, "magnetic_order": "none"}, "notes_on_the_results": {"notes": ["The ground state is a semimetal, whose bands overlap by under 0.5 eV, so the values depend strongly on where the functional puts the bands' edges. Two such crystals that we compared with measurements got only about a third of their measured resistivities.", "The values aren't for the structure given, but for the one to which it relaxes again in PBEsol without spin–orbit coupling, where its volume is 3.7% smaller.", "In μΩ cm, the resistivity is 1207 times the transport coupling, λ_tr, over the square of the plasma energy in eV, times 0.96 for how fully 300 K excites the phonons, and times 0.85 for the rest: the current favours the states that scatter least, and the bands change within kT of the Fermi level. The rise with temperature and the value at 77 K are by Ziman's formula, which at 77 K lay 10 to 80% above the full Boltzmann equation in our tests.", "The wire is a square one along a, the best of three directions at right angles, whose walls scatter every electron diffusely. Wires in other directions may differ: in our two tests on cubic metals, they gave up to 7% more in NiAl, and about twice as much in ReO₃.", "The mean free path isn't scaled to the converged plasma energy, and its convergence with the mesh for the Fermi surface wasn't checked. With an eighth of the points on the mesh for the Fermi surface, the resistivity comes out within 1%, and the wire's differs by under 1%. The density of states on the mesh for the Fermi surface is 3% above the converged one, so λ is probably about as much too high. The figure that is given for the states at the Fermi level is the converged one, and not the mesh's. The phonons' own mesh wasn't refined. At q = (0, 0, 0.5), q = (0.5, 0, 0.5) and q = (0.5, 0.5, 0.5) in the reciprocal axes of the cell that is given, where a distortion would double the primitive cell, the phonons are merely interpolated, so an instability there could be missed."]}, "run_times": {"this_property": ["PBEsol single point, 2 runs (6 atoms): 4 s (64 k-points) and 9 s (576 k-points) on 4 vCPUs (Intel Xeon 6975P-C).", "PBEsol relaxation, 2 runs (6 atoms): 7 s (294 k-points, 4 steps) and 9 s (128 k-points, 6 steps) on 4 vCPUs.", "PBEsol+SOC DFPT electron–phonon coupling with its ground state, Boltzmann resistivity and Eliashberg equations (6 atoms, 216 k-points, 8-point q-mesh, 4,096-point fine k- and q-mesh): 60 min on 60 vCPUs (Intel Xeon).", "Together these used 60 vCPU-hours."]}}